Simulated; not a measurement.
{"material": "Tl on CdTe(110)", "family": "semiconductors under one contact", "design": {"semiconductor": "CdTe", "face": "(110)", "contact": "Tl"}, "name": "Tl on CdTe(110)", "semiconductor": "CdTe", "semiconductor_face": "(110)", "contact": "Tl", "contact_structure": "hcp", "contact_space_group": "P6_3/mmc", "spin": "none, so any magnetic order is left out", "terminating_element": null, "segregated_element": null, "method": "Periodic cells of alternating semiconductor and contact, each with two interfaces and its own orientation of the contact, which takes the strain. The learned potential PET-MAD chose each cell's endings and arrangement. Our DFT code then relaxed all but the semiconductor's middle in r²SCAN (PAW, 480 eV). A barrier joins r²SCAN's Fermi level to the bulk's HSE06 band edges through the electrostatic potential in that middle, with spin–orbit coupling in the valence edge. It and the interface energy are means of the cell's two interfaces. The interface energy is against the bulk semiconductor and the strained contact, whose strain energy is the learned potential's, at the chemical potentials given, and against the pure element for any added atoms. A relaxation has settled once its forces are under 0.12 eV/Å and the next step promises under 0.03 eV, or once they are under 0.35 eV/Å and two steps have gained under 0.03 eV.", "check_against_measurements": {"summary": "The calculated electron barriers were compared with 84 published values, for cleanly laid metals and a few silicides on 16 semiconductors, and their difference between two semiconductors under one contact was 0.42 eV off (root mean square), or 0.38 eV without two partly finished cases. Diamond, SiC, GaN and ZnO were then set aside, as their barriers had been 0.6 to 1.2 eV off in separate checks of changing the contact, and on the other eleven it was 0.30 eV off, against 0.58 eV for predicting none, with barriers that were 0.16 eV too low on average, and nearly 0.4 eV on ZnS, ZnTe and CdTe. The difference between two contacts on one III–V crystal was worse than predicting none, and so was that between two nitrides or other such compounds on Si or Ge. On Ge, counting a later comparison, six of the seven contacts that were calculated under 0.35 eV measure 0.49 to 0.60. The ordered alloys, InAs, GaSb, AlSb, AlP, BP, BAs, BeTe, CdSe, the polar faces of CdS, compound contacts on any of these but Si and Ge, hole barriers, interface energies and the effect of changing the face are unchecked.", "properties": {"electron barrier": {"bar": "missed, with an error in a change of 0.42 eV, against a bar of 0.40 and 1.50 for predicting no change, once two partly finished cases are counted", "least_change_taken_as_resolved": "0.45 eV"}}, "failed": {"a barrier's change between two contacts on one III–V crystal": "an error in a change of 0.22 eV, against a bar of 0.40 and 0.17 for predicting no change", "a barrier's change between two nitrides or other such compounds on Si or Ge": "an error in a change of 0.36 eV, against a bar of 0.40 and 0.26 for predicting no change"}}, "notes": ["every interface is clean and at 0 K; the search lets the outer 3 to 4 Å of each crystal mix, which for a reactive metal can take up most or all of the contact, as that may be only 11 Å thick", "the search is short and can miss the lowest arrangement, and the barriers have no image lowering or band bending", "the k-mesh is shifted to leave out the zone's centre, so states at a band's very edge aren't sampled; a negative barrier means that the Fermi level lies in the band, and its size is rough", "VASP supplied the band edges' small steps from the k-mesh to the true extrema, and the spin–orbit shift"], "caution": "Some of these results are doubtful; see the notes after them.", "electron_barrier_eV": 0.3, "hole_barrier_eV": 0.95, "hse06_band_gap_eV": 1.24, "interface_energy_J_per_m2": 0.11, "values_are": "means over the cells", "cells_without_a_result": 0, "barrier_standard_error_eV": 0.22, "barrier_standard_error_is": "from the difference between a cell's two interfaces", "chemical_potentials_against_the_elements_eV": {"Cd": -0.57, "Te": -0.57, "Tl": 0.0}, "cells": [{"contact_face": "(10-11)", "contact_strains_percent": [6.1, -4.2], "area_angstrom2": 91.3, "formula": "Cd28Te36Tl39", "electron_barrier_eV": 0.32, "hole_barrier_eV": 0.93, "interface_energy_J_per_m2": 0.09, "rough_electron_barriers_at_the_semiconductors_upper_and_lower_faces_from_the_field_in_its_middle_eV": [0.66, -0.03], "k_mesh": [4, 2, 1], "largest_force_eV_per_angstrom": 0.063, "relaxation_settled": true, "thickest_mixed_layer_angstrom": 5.9, "contact_atoms": 39, "contact_atoms_over_3.6_angstrom_from_the_semiconductors": 12, "structure_from_the_learned_potential": {"lattice_angstrom": [[4.639, 6.561, 0.0], [-9.278, 6.561, 0.0], [5.186, 0.529, 39.177]], "species": ["Tl", "Te", "Tl", "Tl", "Tl", "Tl", "Tl", "Tl", "Tl", "Tl", "Tl", "Te", "Tl", "Tl", "Tl", "Te", "Te", "Tl", "Tl", "Te", "Te", "Te", "Cd", "Cd", "Cd", "Te", "Te", "Te", "Cd", "Cd", "Cd", "Te", "Te", "Te", "Cd", "Cd", "Cd", "Te", "Te", "Te", "Cd", "Cd", "Cd", "Te", "Te", "Te", "Cd", "Cd", "Cd", "Te", "Te", "Te", "Cd", "Cd", "Cd", "Te", "Te", "Te", "Cd", "Cd", "Cd", "Te", "Te", "Te", "Cd", "Cd", "Cd", "Cd", "Te", "Cd", "Cd", "Te", "Te", "Te", "Cd", "Te", "Te", "Tl", "Tl", "Tl", "Te", "Tl", "Tl", "Tl", "Tl", "Tl", "Te", "Tl", "Tl", "Tl", "Tl", "Tl", "Tl", "Tl", "Tl", "Tl", "Tl", "Tl", "Tl", "Tl", "Tl", "Tl", "Tl"], "cartesian_positions_angstrom": [[-3.147, 7.479, -16.213], [0.24, 6.73, -16.337], [-4.292, 10.851, -16.195], [-1.99, 4.226, -16.087], [-6.469, 6.399, -15.953], [1.811, 3.007, -16.111], [-0.906, 1.039, -16.334], [-5.287, 3.287, -15.59], [-4.72, 8.496, -13.519], [2.417, 5.495, -14.091], [-1.326, 6.542, -13.444], [-0.33, 3.399, -13.156], [-3.158, 2.054, -12.831], [-7.668, 7.373, -12.768], [-1.983, 9.798, -12.236], [-4.428, 5.47, -12.022], [-4.627, 11.514, -11.605], [1.626, 4.612, -10.669], [-1.794, 4.679, -10.443], [-2.341, 1.662, -9.391], [-7.005, 8.271, -9.435], [-2.352, 8.415, -9.33], [-4.644, 6.67, -9.406], [0.024, -0.007, -9.217], [-0.101, 6.913, -8.747], [-4.629, 5.009, -7.065], [-4.662, 11.477, -6.942], [0.014, 4.824, -6.898], [-2.3, 9.906, -6.9], [-6.891, 9.732, -6.991], [-2.397, 3.246, -6.956], [-2.32, 8.201, -4.639], [-6.959, 8.201, -4.639], [-2.32, 1.64, -4.639], [-4.639, 6.561, -4.639], [-9.278, 6.561, -4.639], [0.0, 6.561, -4.639], [-4.639, 4.92, -2.32], [-4.639, 11.481, -2.32], [0.0, 4.92, -2.32], [-2.32, 9.841, -2.32], [-6.959, 9.841, -2.32], [-2.32, 3.28, -2.32], [-2.32, 8.201, 0.0], [-6.959, 8.201, 0.0], [-2.32, 1.64, 0.0], [-4.639, 6.561, 0.0], [-9.278, 6.561, 0.0], [0.0, 6.561, 0.0], [-4.639, 4.92, 2.32], [-4.639, 11.481, 2.32], [0.0, 4.92, 2.32], [-2.32, 9.841, 2.32], [-6.959, 9.841, 2.32], [-2.32, 3.28, 2.32], [-2.32, 8.201, 4.639], [-6.959, 8.201, 4.639], [-2.32, 1.64, 4.639], [-4.639, 6.561, 4.639], [-9.278, 6.561, 4.639], [0.0, 6.561, 4.639], [-4.657, 4.939, 6.963], [-4.636, 11.497, 6.987], [0.015, 4.879, 6.907], [-2.327, 9.848, 6.953], [-6.927, 9.813, 6.992], [-2.339, 3.328, 6.91], [-0.024, 6.57, 9.167], [2.257, 8.223, 9.183], [-0.046, 0.083, 9.257], [-4.571, 6.54, 9.298], [-6.908, 8.174, 9.322], [-2.314, 8.258, 9.303], [-0.05, 4.766, 11.391], [-6.861, 9.925, 11.53], [-4.529, 5.053, 11.743], [-4.849, 11.908, 11.805], [-2.47, 9.873, 12.055], [-2.358, 2.704, 12.064], [-2.111, 6.797, 12.755], [-7.344, 8.801, 14.207], [3.693, 7.203, 14.329], [-6.094, 5.834, 14.537], [0.713, 5.19, 14.501], [-4.437, 10.033, 14.884], [-2.464, 3.923, 15.373], [-3.367, 7.042, 15.769], [0.112, 2.42, 17.36], [-3.298, 12.378, 17.622], [-0.768, 5.715, 17.81], [-5.543, 8.163, 18.022], [-2.017, 9.256, 17.76], [2.715, 4.917, 17.479], [1.367, 8.209, 17.698], [-4.176, 4.933, 18.156], [3.769, 6.968, 20.028], [-1.777, 3.672, 20.425], [-2.89, 7.049, 20.322], [-4.232, 10.317, 20.262], [0.769, 5.919, 20.701], [-0.255, 9.063, 20.609], [-6.274, 5.879, 20.653], [1.666, 2.783, 20.408]]}, "structure_relaxed_in_r2scan": {"lattice_angstrom": [[4.639, 6.561, 0.0], [-9.278, 6.561, 0.0], [5.122, 0.595, 39.229]], "species": ["Tl", "Te", "Tl", "Tl", "Tl", "Tl", "Tl", "Tl", "Tl", "Tl", "Tl", "Te", "Tl", "Tl", "Tl", "Te", "Te", "Tl", "Tl", "Te", "Te", "Te", "Cd", "Cd", "Cd", "Te", "Te", "Te", "Cd", "Cd", "Cd", "Te", "Te", "Te", "Cd", "Cd", "Cd", "Te", "Te", "Te", "Cd", "Cd", "Cd", "Te", "Te", "Te", "Cd", "Cd", "Cd", "Te", "Te", "Te", "Cd", "Cd", "Cd", "Te", "Te", "Te", "Cd", "Cd", "Cd", "Te", "Te", "Te", "Cd", "Cd", "Cd", "Cd", "Te", "Cd", "Cd", "Te", "Te", "Te", "Cd", "Te", "Te", "Tl", "Tl", "Tl", "Te", "Tl", "Tl", "Tl", "Tl", "Tl", "Te", "Tl", "Tl", "Tl", "Tl", "Tl", "Tl", "Tl", "Tl", "Tl", "Tl", "Tl", "Tl", "Tl", "Tl", "Tl", "Tl"], "cartesian_positions_angstrom": [[-3.219, 7.487, -16.225], [0.276, 6.696, -16.39], [-4.254, 10.918, -16.289], [-1.995, 4.257, -16.086], [-6.408, 6.393, -15.9], [1.936, 2.895, -16.117], [-0.938, 1.14, -16.235], [-5.356, 3.258, -15.563], [-4.784, 8.604, -13.577], [2.368, 5.444, -14.147], [-1.39, 6.522, -13.531], [-0.29, 3.376, -13.179], [-3.153, 2.108, -12.974], [-7.642, 7.33, -12.786], [-1.971, 9.78, -12.207], [-4.458, 5.482, -11.994], [-4.617, 11.497, -11.613], [1.647, 4.612, -10.685], [-1.776, 4.665, -10.527], [-2.344, 1.661, -9.381], [-7.005, 8.272, -9.393], [-2.357, 8.382, -9.298], [-4.662, 6.646, -9.409], [0.022, -0.006, -9.253], [-0.092, 6.93, -8.702], [-4.625, 4.997, -7.04], [-4.66, 11.487, -6.939], [0.008, 4.826, -6.878], [-2.302, 9.905, -6.916], [-6.898, 9.745, -6.99], [-2.387, 3.237, -6.976], [-2.32, 8.201, -4.639], [-6.959, 8.201, -4.639], [-2.32, 1.64, -4.639], [-4.639, 6.561, -4.639], [-9.278, 6.561, -4.639], [0.0, 6.561, -4.639], [-4.639, 4.92, -2.32], [-4.639, 11.481, -2.32], [0.0, 4.92, -2.32], [-2.32, 9.841, -2.32], [-6.959, 9.841, -2.32], [-2.32, 3.28, -2.32], [-2.32, 8.201, 0.0], [-6.959, 8.201, 0.0], [-2.32, 1.64, 0.0], [-4.639, 6.561, 0.0], [-9.278, 6.561, 0.0], [0.0, 6.561, 0.0], [-4.639, 4.92, 2.32], [-4.639, 11.481, 2.32], [0.0, 4.92, 2.32], [-2.32, 9.841, 2.32], [-6.959, 9.841, 2.32], [-2.32, 3.28, 2.32], [-2.32, 8.201, 4.639], [-6.959, 8.201, 4.639], [-2.32, 1.64, 4.639], [-4.639, 6.561, 4.639], [-9.278, 6.561, 4.639], [0.0, 6.561, 4.639], [-4.662, 4.934, 6.945], [-4.637, 11.5, 6.977], [0.009, 4.88, 6.9], [-2.333, 9.838, 6.972], [-6.93, 9.819, 6.998], [-2.344, 3.321, 6.928], [-0.045, 6.568, 9.176], [2.243, 8.217, 9.185], [-0.063, 0.081, 9.269], [-4.557, 6.544, 9.284], [-6.914, 8.164, 9.302], [-2.315, 8.274, 9.32], [-0.085, 4.744, 11.375], [-6.884, 9.913, 11.528], [-4.531, 5.037, 11.7], [-4.846, 11.873, 11.781], [-2.452, 9.874, 12.108], [-2.391, 2.704, 12.084], [-2.144, 6.779, 12.774], [-7.317, 8.801, 14.198], [3.776, 7.21, 14.274], [-6.123, 5.807, 14.502], [0.751, 5.2, 14.443], [-4.403, 9.995, 14.965], [-2.37, 3.889, 15.471], [-3.402, 6.944, 15.8], [0.18, 2.299, 17.445], [-3.261, 12.28, 17.634], [-0.709, 5.714, 17.818], [-5.578, 8.228, 17.969], [-1.936, 9.231, 17.607], [2.69, 4.991, 17.407], [1.375, 8.239, 17.678], [-4.254, 4.955, 18.191], [3.703, 6.928, 20.059], [-1.787, 3.704, 20.396], [-2.91, 7.146, 20.335], [-4.141, 10.317, 20.267], [0.715, 5.905, 20.738], [-0.268, 9.026, 20.615], [-6.281, 5.945, 20.707], [1.694, 2.887, 20.475]]}}, {"contact_face": "(10-11)", "contact_strains_percent": [6.1, -4.2], "area_angstrom2": 91.3, "formula": "Cd28Te35Tl48", "electron_barrier_eV": 0.28, "hole_barrier_eV": 0.97, "interface_energy_J_per_m2": 0.14, "rough_electron_barriers_at_the_semiconductors_upper_and_lower_faces_from_the_field_in_its_middle_eV": [0.55, 0.01], "k_mesh": [4, 2, 1], "largest_force_eV_per_angstrom": 0.064, "relaxation_settled": true, "thickest_mixed_layer_angstrom": 5.2, "contact_atoms": 48, "contact_atoms_over_3.6_angstrom_from_the_semiconductors": 27, "structure_from_the_learned_potential": {"lattice_angstrom": [[4.639, 6.561, 0.0], [-9.278, 6.561, 0.0], [-2.132, 1.47, 41.755]], "species": ["Tl", "Te", "Tl", "Tl", "Tl", "Tl", "Tl", "Tl", "Tl", "Tl", "Tl", "Tl", "Tl", "Te", "Tl", "Tl", "Te", "Te", "Tl", "Tl", "Te", "Te", "Te", "Cd", "Cd", "Cd", "Te", "Te", "Te", "Cd", "Cd", "Cd", "Te", "Te", "Te", "Cd", "Cd", "Cd", "Te", "Te", "Te", "Cd", "Cd", "Cd", "Te", "Te", "Te", "Cd", "Cd", "Cd", "Te", "Te", "Te", "Cd", "Cd", "Cd", "Te", "Te", "Te", "Cd", "Cd", "Cd", "Te", "Te", "Te", "Cd", "Cd", "Cd", "Cd", "Te", "Cd", "Te", "Cd", "Te", "Cd", "Te", "Te", "Te", "Tl", "Tl", "Tl", "Tl", "Tl", "Te", "Tl", "Tl", "Tl", "Tl", "Tl", "Tl", "Tl", "Tl", "Tl", "Tl", "Tl", "Tl", "Tl", "Tl", "Tl", "Tl", "Tl", "Tl", "Tl", "Tl", "Tl", "Tl", "Tl", "Tl", "Tl", "Tl", "Tl"], "cartesian_positions_angstrom": [[-2.085, 4.128, -16.828], [-0.89, 1.034, -15.886], [-4.417, 11.072, -16.747], [0.542, 7.715, -16.838], [-6.652, 7.639, -16.503], [-5.578, 4.224, -16.565], [1.512, 4.29, -16.226], [-3.015, 7.863, -16.822], [-0.787, 5.95, -14.439], [-3.018, 2.671, -14.083], [-7.766, 5.809, -13.9], [-4.196, 6.163, -14.186], [3.459, 7.111, -12.344], [-4.461, 9.409, -13.641], [1.79, 2.405, -12.625], [-1.478, 8.614, -12.61], [-5.604, 5.027, -11.529], [0.937, 5.36, -11.834], [-2.32, 4.542, -11.249], [-4.097, 10.661, -10.666], [-6.939, 8.44, -9.385], [-2.391, 8.014, -9.459], [-2.303, 1.851, -9.3], [-4.859, 6.526, -9.198], [0.154, 6.564, -9.321], [0.046, 0.454, -8.703], [-4.709, 4.871, -6.936], [-4.569, 11.42, -6.937], [0.006, 4.972, -6.992], [-2.264, 9.635, -7.075], [-6.976, 9.876, -6.923], [-2.325, 3.35, -6.878], [-2.32, 8.201, -4.639], [-6.959, 8.201, -4.639], [-2.32, 1.64, -4.639], [-4.639, 6.561, -4.639], [-9.278, 6.561, -4.639], [0.0, 6.561, -4.639], [-4.639, 4.92, -2.32], [-4.639, 11.481, -2.32], [0.0, 4.92, -2.32], [-2.32, 9.841, -2.32], [-6.959, 9.841, -2.32], [-2.32, 3.28, -2.32], [-2.32, 8.201, 0.0], [-6.959, 8.201, 0.0], [-2.32, 1.64, 0.0], [-4.639, 6.561, 0.0], [-9.278, 6.561, 0.0], [0.0, 6.561, 0.0], [-4.639, 4.92, 2.32], [-4.639, 11.481, 2.32], [0.0, 4.92, 2.32], [-2.32, 9.841, 2.32], [-6.959, 9.841, 2.32], [-2.32, 3.28, 2.32], [-2.32, 8.201, 4.639], [-6.959, 8.201, 4.639], [-2.32, 1.64, 4.639], [-4.639, 6.561, 4.639], [-9.278, 6.561, 4.639], [0.0, 6.561, 4.639], [-4.602, 4.88, 6.92], [-4.626, 11.492, 6.969], [-0.027, 4.942, 6.984], [-2.301, 9.846, 6.951], [-6.972, 9.928, 6.877], [-2.293, 3.222, 6.996], [-4.595, 6.643, 9.109], [-6.966, 8.188, 9.107], [4.648, 6.557, 9.293], [-2.278, 8.242, 9.288], [-0.01, 6.543, 9.33], [-2.324, 1.645, 9.374], [-2.446, 3.525, 11.503], [-4.731, 5.246, 11.604], [-4.602, 11.54, 11.691], [0.068, 4.905, 11.721], [-6.8, 9.163, 11.968], [-2.138, 9.484, 12.137], [-7.467, 6.164, 14.078], [-1.006, 6.924, 13.993], [2.597, 5.728, 14.084], [-2.993, 2.282, 14.121], [0.186, 2.692, 14.433], [-4.043, 5.449, 14.656], [-4.556, 9.0, 14.51], [-5.638, 3.927, 16.985], [-1.813, 4.153, 17.075], [1.657, 4.241, 17.019], [-4.264, 10.88, 17.098], [0.57, 7.435, 17.225], [-0.67, 0.843, 17.12], [-6.415, 7.538, 17.051], [-2.829, 7.535, 17.117], [0.543, 2.579, 19.702], [-2.93, 2.553, 19.863], [-5.287, 9.039, 19.78], [-1.838, 9.007, 19.855], [-7.579, 5.892, 19.673], [2.781, 5.768, 19.825], [-4.152, 5.749, 19.506], [-0.718, 5.754, 19.992], [-0.564, 0.952, 22.337], [0.541, 7.572, 22.679], [-6.483, 7.45, 22.512], [-2.977, 7.356, 22.477], [-4.121, 10.834, 22.242], [1.567, 4.15, 22.464], [-5.327, 4.276, 22.184], [-1.926, 4.0, 22.802]]}, "structure_relaxed_in_r2scan": {"lattice_angstrom": [[4.639, 6.561, 0.0], [-9.278, 6.561, 0.0], [-2.086, 1.504, 41.902]], "species": ["Tl", "Te", "Tl", "Tl", "Tl", "Tl", "Tl", "Tl", "Tl", "Tl", "Tl", "Tl", "Tl", "Te", "Tl", "Tl", "Te", "Te", "Tl", "Tl", "Te", "Te", "Te", "Cd", "Cd", "Cd", "Te", "Te", "Te", "Cd", "Cd", "Cd", "Te", "Te", "Te", "Cd", "Cd", "Cd", "Te", "Te", "Te", "Cd", "Cd", "Cd", "Te", "Te", "Te", "Cd", "Cd", "Cd", "Te", "Te", "Te", "Cd", "Cd", "Cd", "Te", "Te", "Te", "Cd", "Cd", "Cd", "Te", "Te", "Te", "Cd", "Cd", "Cd", "Cd", "Te", "Cd", "Te", "Cd", "Te", "Cd", "Te", "Te", "Te", "Tl", "Tl", "Tl", "Tl", "Tl", "Te", "Tl", "Tl", "Tl", "Tl", "Tl", "Tl", "Tl", "Tl", "Tl", "Tl", "Tl", "Tl", "Tl", "Tl", "Tl", "Tl", "Tl", "Tl", "Tl", "Tl", "Tl", "Tl", "Tl", "Tl", "Tl", "Tl", "Tl"], "cartesian_positions_angstrom": [[-2.014, 4.078, -16.899], [-0.985, 0.856, -15.945], [-4.38, 10.941, -16.715], [0.465, 7.612, -16.807], [-6.637, 7.654, -16.576], [-5.534, 4.262, -16.639], [1.453, 4.256, -16.263], [-2.988, 7.858, -16.853], [-0.87, 5.777, -14.366], [-3.111, 2.736, -14.167], [-7.723, 5.828, -13.941], [-4.209, 6.283, -14.197], [3.463, 7.207, -12.466], [-4.445, 9.493, -13.512], [1.802, 2.446, -12.648], [-1.462, 8.551, -12.556], [-5.54, 5.024, -11.564], [0.994, 5.406, -11.834], [-2.286, 4.492, -11.231], [-4.012, 10.835, -10.705], [-6.962, 8.412, -9.385], [-2.383, 8.054, -9.418], [-2.294, 1.808, -9.285], [-4.832, 6.553, -9.245], [0.131, 6.567, -9.342], [0.044, 0.384, -8.739], [-4.689, 4.895, -6.951], [-4.591, 11.406, -6.897], [0.0, 4.974, -6.985], [-2.264, 9.676, -7.061], [-6.994, 9.859, -6.949], [-2.322, 3.335, -6.907], [-2.32, 8.201, -4.639], [-6.959, 8.201, -4.639], [-2.32, 1.64, -4.639], [-4.639, 6.561, -4.639], [-9.278, 6.561, -4.639], [0.0, 6.561, -4.639], [-4.639, 4.92, -2.32], [-4.639, 11.481, -2.32], [0.0, 4.92, -2.32], [-2.32, 9.841, -2.32], [-6.959, 9.841, -2.32], [-2.32, 3.28, -2.32], [-2.32, 8.201, 0.0], [-6.959, 8.201, 0.0], [-2.32, 1.64, 0.0], [-4.639, 6.561, 0.0], [-9.278, 6.561, 0.0], [0.0, 6.561, 0.0], [-4.639, 4.92, 2.32], [-4.639, 11.481, 2.32], [0.0, 4.92, 2.32], [-2.32, 9.841, 2.32], [-6.959, 9.841, 2.32], [-2.32, 3.28, 2.32], [-2.32, 8.201, 4.639], [-6.959, 8.201, 4.639], [-2.32, 1.64, 4.639], [-4.639, 6.561, 4.639], [-9.278, 6.561, 4.639], [0.0, 6.561, 4.639], [-4.599, 4.88, 6.905], [-4.623, 11.498, 6.963], [-0.028, 4.938, 6.964], [-2.303, 9.849, 6.959], [-6.968, 9.932, 6.884], [-2.297, 3.22, 7.006], [-4.592, 6.649, 9.104], [-6.952, 8.2, 9.098], [4.677, 6.547, 9.315], [-2.276, 8.253, 9.275], [-0.023, 6.537, 9.319], [-2.318, 1.616, 9.349], [-2.47, 3.474, 11.502], [-4.703, 5.203, 11.543], [-4.573, 11.594, 11.723], [0.024, 4.885, 11.667], [-6.807, 9.213, 11.937], [-2.159, 9.521, 12.126], [-7.545, 6.045, 14.331], [-1.061, 6.934, 13.908], [2.491, 5.726, 13.995], [-3.048, 2.289, 14.146], [0.112, 2.676, 14.41], [-4.127, 5.446, 14.619], [-4.667, 9.027, 14.489], [-5.598, 3.908, 17.048], [-1.786, 4.184, 17.088], [1.631, 4.23, 16.982], [-4.292, 10.901, 17.109], [0.51, 7.38, 17.235], [-0.748, 0.849, 17.06], [-6.496, 7.661, 17.035], [-2.916, 7.516, 17.074], [0.532, 2.55, 19.718], [-2.922, 2.542, 19.96], [-5.224, 9.02, 19.742], [-1.767, 9.002, 19.871], [-7.495, 5.883, 19.664], [2.878, 5.766, 19.813], [-4.092, 5.716, 19.593], [-0.626, 5.748, 20.088], [-0.496, 0.918, 22.445], [0.578, 7.547, 22.806], [-6.397, 7.537, 22.577], [-2.906, 7.351, 22.527], [-4.16, 10.791, 22.269], [1.515, 4.181, 22.544], [-5.453, 4.276, 22.345], [-1.914, 3.969, 22.797]]}}], "notes_on_the_results": {"notes": ["in cells 1 and 2 the two interfaces together are rich in the semiconductor's anions, as the search could choose among a face's endings and add atoms; a real contact with fewer to draw on could have another barrier", "the chemical potentials given are in the middle of the range that the two crystals allow; the search could add or remove atoms at those, as if from a reservoir, and the interface energy includes what that gained; had the two crystals been their only source, with pure elements left over, the same cells would give about 0.5 J/m², or less if those elements reacted in turn", "at electron barriers under 0.12 eV the Fermi level is inside r²SCAN's own conduction band, whose electrons may hold the barrier up", "in all of its cells the two crystals have mixed, so the interface isn't abrupt: the barrier there is that of the mixed layer found, and not of the contact's own crystal and face, and the interface energy includes the heat of that reaction, as far as this thin cell and short search let it go", "the calculated gap is 0.2 to 0.4 eV narrower than the measured one"]}, "run_times": ["structure search with the learned potential PET-MAD, 2 runs (103 to 111 atoms): 541 to 549 s each on 16 vCPUs (AMD EPYC).", "r²SCAN relaxation in our DFT code, 2 runs (103 to 111 atoms): 153 to 227 s each on 16 vCPUs (AMD EPYC).", "r²SCAN single point in our DFT code (103 atoms): 348 s on 16 vCPUs (AMD EPYC).", "r²SCAN single point in our DFT code (111 atoms): 142 s on 16 vCPUs (AMD EPYC)."]}